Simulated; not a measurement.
{"formula": "Pd2AuAl2", "space_group": "P4/mbm", "property": "orbital make-up of the electronic states", "method": {"name": "r²SCAN, with Löwdin's projections of the states", "program": "our DFT code", "known_error": "In our tests on 61 crystals, our DFT code and VASP agreed within 0.05 eV on a centre and 1 point on a share nine times in ten, but another choice of orbitals often changes a share by 10 to 60% of itself, and typically moves a centre by 0.1 eV, or by 0.3 for an early metal's d and 0.7 for a metal's p."}, "notes": ["Our DFT code projects the states on free atoms' orbitals, made orthogonal by Löwdin's method, and our own script averages over energy, so counts and shares are approximate.", "A shell's centre is the mean energy of the middle 80% of its filled states, over all its element's atoms, and its marks are the means around their 10% and 90% points. Its count includes its share of the bonds, so a formally empty shell has one too.", "Energies are from the Fermi level, and states are counted down to −12 eV, or −17 for Al 3p. A shell may have gaps between its marks, so its centre is a mean and needn't be a level. Weight in a distant band can pull a mark far out, and the centre too.", "Densities of states are of both spins, and are converged to about 5%, except beside narrow peaks and in dips. Those at the Fermi level are averaged over about 0.1 eV, so beside a steep edge they take in its tail.", "The rest of the states lies in shells that aren't named, such as most elements' outer s, or in no orbital, as between the atoms. Most metals' empty p shells aren't projected on, so their neighbours' counts and shares take in part of that weight.", "These states are calculated without spin–orbit coupling, which would split Au 5d."], "structure": {"cell": {"a": 7.287, "c": 2.87}, "sites": [["Pd", "4g", 0.1382, 0.6382, 0], ["Au", "2a", 0, 0, 0], ["Al", "4h", 0.3411, 0.8411, 0.5]], "relaxed_in": "r²SCAN", "starting_structure": "a calculated one from the Alexandria database"}, "values": {"filled_shells": {"Pd 4d": {"electrons_per_atom": 9.4, "centre_eV": -3.97, "lower_mark_eV": -6.0, "upper_mark_eV": -2.4}, "Au 5d": {"electrons_per_atom": 9.7, "centre_eV": -4.57, "lower_mark_eV": -6.1, "upper_mark_eV": -2.7}, "Al 3p": {"electrons_per_atom": 2.2, "centre_eV": -4.0, "lower_mark_eV": -7.6, "upper_mark_eV": -0.6}}, "states_at_the_fermi_level_per_eV_per_atom": 0.29, "mean_states_per_eV_per_atom_in_ranges_from_the_fermi_level": {"−1.5 to 0 eV": 0.31, "−0.3 to 0 eV": 0.33, "0 to 0.3 eV": 0.26, "0 to 1.5 eV": 0.19}, "shares_at_the_fermi_level_percent": {"Al 3p": 45, "Pd 4d": 27, "Au 5d": 8, "the rest": 20}, "states_at_the_fermi_level_per_eV_per_atom_of_its_element": {"Pd 4d": 0.19, "Au 5d": 0.11, "Al 3p": 0.33}}, "ground_state": {"method": "r²SCAN", "program": "our DFT code", "energy_above_hull_meV_per_atom": 74, "magnetic_order": "none"}, "notes_on_the_results": {"notes": ["Within 1.5 eV of the Fermi level the density of states, per eV and atom and averaged over about 0.1 eV, is highest (0.34) at −0.30 eV. Within 1.5 eV of the Fermi level it is lowest (0.16) at +1.15 eV."]}, "run_times": {"this_property": ["Our DFT code, r²SCAN single point with density of states (10 atoms, 300 k-points, 1,863-point k-mesh for the density of states): 16 s on 16 vCPUs (Intel Xeon)."]}}